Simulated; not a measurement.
{"formula": "Cs2CaNb2O7", "space_group": "I4/mmm", "property": "spin–orbit splittings at the band edges", "method": {"name": "r²SCAN with spin–orbit coupling", "program": "dft", "known_error": "In our tests on 11 semiconductors with no atom heavier than tellurium, r²SCAN's split-off energies were typically 5% under the measured ones (in Carrier and Wei, arXiv:cond-mat/0403409), while its gaps are usually too narrow, and its spin splittings have had only one test against measurement (Sakano et al., arXiv:1205.3005)."}, "notes": ["The bands, and so the gap, were made self-consistent with spin–orbit coupling, with no atom moved.", "The crystal has an inversion, which with time reversal keeps every level twofold, so no band's spins are split.", "Coordinates of k are in the reciprocal axes of the conventional cell.", "The remaining notes are on the crystal's structure and ground state.", "The gap in r²SCAN is typically 20 to 30% too narrow, by our tests."], "structure": {"cell": {"a": 4.009, "c": 23.957}, "sites": [["Cs", "4e", 0, 0, 0.19], ["Ca", "2a", 0, 0, 0], ["Nb", "4e", 0, 0, 0.415], ["O", "2b", 0, 0, 0.5], ["O", "4e", 0, 0, 0.3376], ["O", "8g", 0, 0.5, 0.0764]], "relaxed_in": "r²SCAN", "starting_structure": "a guess, made by putting other elements into a structure that a learned potential had relaxed, and scaling its cell"}, "values": {"r²SCAN_gap_without_the_coupling_eV": 1.94, "r²SCAN_gap_with_the_coupling_eV": 1.94, "valence_top_at": "zone-boundary point k = (0.5, 0.5, 0)", "conduction_bottom_at": "Γ", "valence_spin_splitting_meV": 0, "valence_spin_splitting_coefficient_α_eV_Å": 0, "conduction_spin_splitting_meV": 0, "conduction_spin_splitting_coefficient_α_eV_Å": 0}, "ground_state": {"method": "r²SCAN", "program": "dft", "energy_above_hull_meV_per_atom": 38, "magnetic_order": "none"}, "notes_on_the_results": {"notes": ["Without the coupling, neither edge is a threefold level that lies clear of the other bands, so no split-off energy is given."]}, "run_times": {"this_property": ["r²SCAN+SOC single point with band energies (12 atoms, 49 k-points, with a search for the band edges over many further k-points): 13 s on 16 vCPUs (Intel Xeon)."]}}